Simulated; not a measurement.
{"formula": "CuMg7O8", "space_group": "P4/mmm", "property": "dielectric response", "method": {"name": "PBEsol+U (U = 7 eV on Cu) perturbation theory, at 0 K", "program": "dft", "known_error": "In our tests of PBEsol on magnetic insulators, nearly all with a U, the electronic permittivity was typically 17% above the measured one (17 crystals, whose mean errors ran from 5 to 40%), and the static one typically 15% off, mostly too high, and at worst by about 43% (19, many measured at room temperature)."}, "notes": ["HSE06, or a U, can also open a gap in a crystal that is really a metal, and an insulator's response then doesn't apply to it.", "The remaining notes are on the crystal's structure and ground state.", "Without a U, r²SCAN can turn an insulating oxide or halide with moments into a metal.", "r²SCAN can give a metal moments that are too large, or that the real one lacks, and can choose the wrong order."], "caution": "Some of these results are doubtful; see the notes after them.", "structure": {"cell": {"a": 4.211, "c": 8.382}, "sites": [["Cu", "1a", 0, 0, 0], ["Mg", "1b", 0, 0, 0.5], ["Mg", "1c", 0.5, 0.5, 0], ["Mg", "1d", 0.5, 0.5, 0.5], ["Mg", "4i", 0, 0.5, 0.248], ["O", "2e", 0, 0.5, 0.5], ["O", "2f", 0, 0.5, 0], ["O", "2g", 0, 0, 0.2507], ["O", "2h", 0.5, 0.5, 0.2492]], "relaxed_in": "r²SCAN", "starting_structure": "a calculated one, made by putting other elements into a structure from the Materials Project or the Crystallography Open Database and relaxing it with the learned potential PET-OMat"}, "values": {"static_permittivity": null, "electronic_permittivity": null, "ionic_permittivity": null, "refractive_index": null, "principal_refractive_indices": null, "birefringence": null, "reflectance_below_the_gap": null, "electronic_polarisability_Å3_per_formula_unit": null, "static_permittivity_tensor": null, "electronic_permittivity_tensor": null, "born_charges_e": null, "infrared_active_frequencies_cm-1": null, "permittivity_that_each_adds": null, "other_optical_frequencies_cm-1": null, "highest_polar_longitudinal_frequency_cm-1": null}, "ground_state": {"method": "r²SCAN", "program": "dft", "energy_above_hull_meV_per_atom": 22, "magnetic_order": "ferromagnetic", "kind_of_order_is_decided_in_this_method": false}, "notes_on_the_results": {"notes": ["No permittivity is given. In r²SCAN the gap is under 0.3 eV, so the crystal was relaxed again in PBEsol+U, with a U of 7 eV on Cu. These results are for that crystal, and the structure that is given is the one from which it began. The new cell is 0.8% larger. In PBEsol+U the crystal has no gap, so it screens a steady field completely.", "The crystal has no gap in r²SCAN, and a separate run found one of 0.81 eV in HSE06.", "The remaining notes are on the crystal's structure and ground state.", "The magnetic order is undecided, since the lowest states are too close to rank with confidence.", "The Cu ions lie on a symmetry axis and, by a rough count from the net moment, may have their d level partly filled, and no run started from a Jahn–Teller distortion that alternates from ion to ion. So r²SCAN could have missed a gap that needs such a distortion, or an order of the orbitals or charges.", "The ground state's Fermi level lies about 1.2 eV below a gap of about 1.9 eV, with 1 hole between them for every 16 atoms."]}, "run_times": {"this_property": ["PBEsol+U single point, 5 runs (16 atoms, spin-polarised): from 4 s (36 k-points, light settings) to 69 s (576 k-points) on 4 vCPUs (AMD EPYC), summing to 99 s.", "PBEsol+U search for the lowest filling of the orbitals, 2 runs (16 atoms, 18 k-points, spin-polarised, light settings): 3 to 58 s each on 4 vCPUs (AMD EPYC).", "PBEsol+U relaxation, 2 runs (16 atoms, spin-polarised): 15 s (294 k-points, 7 steps) and 22 s (576 k-points, 4 steps) on 16 vCPUs (AMD EPYC).", "PBEsol+U single point with band energies, 2 runs (16 atoms, 576 k-points, spin-polarised): 10 s (bands at 19 k-points) and 12 s (bands at 158 k-points) on 16 vCPUs (AMD EPYC).", "Together these used 26 vCPU-minutes."]}}